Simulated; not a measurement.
{"series": "Ti(C2H5)Cl3* → TiCl3* + C2H5*, on the clean faces of conductors", "what_changes": "the face", "about": "These values are gathered from the members' own records, and the series may have further members that aren't given here. A pair of members is compared in the methods that have both. The methods disagree on it if two put it in opposite orders, each by more than any stated margin, and it's otherwise too close to tell if one is within that margin. Signs are counted likewise. A percentage is null where the mean size is within the margin. Agreement between methods doesn't show that they're right.", "quantities": [{"quantity": "the reaction's energy, in eV", "methods_and_checks": ["Plane-wave PAW DFT. rev-vdW-DF2 made the structures and vibrations, from starts that learned potentials proposed, and r²SCAN+rVV10, optB88-vdW and RPBE are single points on those structures. optB88-vdW is close kin to rev-vdW-DF2, so their agreement shows little, and RPBE has no dispersion, so it binds large fragments too weakly. A star marks what is adsorbed. Each fragment is alone in its cell on a clean face, where a film that grows is crowded and rough. Energies are electronic, with no zero-point energy unless they say so. Against 9 binding energies of H, O and small molecules on Ru, Rh and Ir, derived from measurements, the mean absolute error was 0.33 eV (29% of the mean size) in rev-vdW-DF2, 0.49 (43%) in r²SCAN+rVV10, 0.33 (29%) in optB88-vdW and 0.29 (25%) in RPBE. In rev-vdW-DF2, all of them were too strong. RPBE's error is mostly that of NH₃ and two alkanes, which it binds too weakly or not at all. In rev-vdW-DF2, 7 differences between them of over 0.2 eV (0.61 on average) were 25% off, and 100% had the right sign. So rev-vdW-DF2 missed our pass mark (0.2 eV and 25%, with differences under 50% off and 85% right in sign). Trends between faces are barely tested. No measured case had a halogen, a precursor or a large ligand, or was on Mo or a compound. In all 26 whole reactions that were checked against tabulated enthalpies (of metal halides, carbonyls and RuO₄), all four methods put the way from the gaseous precursor to the film too far uphill, by a mean 1.6 to 1.9 eV a molecule (47% to 57% of the mean size). Their spread doesn't show this error, and how it's shared among the steps is unknown."], "members": [{"member": "Al₃Ti(110)", "note": "TiCl3* has a moment in r²SCAN+rVV10 that differs from rev-vdW-DF2's by over 2 μB, so that energy may include the slab's own magnetism.", "rev-vdW-DF2": 0.36, "r²SCAN+rVV10": 0.31, "optB88-vdW": 0.32, "RPBE": 0.04}, {"member": "γ-TiAl(110)", "note": "TiCl3* has a moment, but r²SCAN+rVV10 would make the whole slab a magnet. So that method ran without spin, and its energy includes rev-vdW-DF2's change with spin, of -0.01 eV. TiCl3* has a moment in RPBE that differs from rev-vdW-DF2's by over 2 μB, so that energy may include the slab's own magnetism.", "rev-vdW-DF2": 0.4, "r²SCAN+rVV10": 0.51, "optB88-vdW": 0.37, "RPBE": 0.07}], "agreement": {"margin": 0.05, "all methods but RPBE": {"on_each_member's_sign": {"agree": 2, "disagree": 0}, "on_each_pair's_order": {"agree": 0, "disagree": 0, "too_close_to_tell": 1}}, "all methods": {"on_each_member's_sign": {"agree": 1, "disagree": 0, "too_close_to_tell": 1}, "on_each_pair's_order": {"agree": 0, "disagree": 0, "too_close_to_tell": 1}}, "r²SCAN+rVV10 against rev-vdW-DF2": {"on_each_member's_sign": {"agree": 2, "disagree": 0}, "on_each_pair's_order": {"agree": 0, "disagree": 0, "too_close_to_tell": 1}, "mean_difference": 0.03, "mean_absolute_difference_as_percent_of_the_mean_size": 21.1, "mean_absolute_difference_in_changes_between_members_as_percent_of_their_mean_size": null}, "optB88-vdW against rev-vdW-DF2": {"on_each_member's_sign": {"agree": 2, "disagree": 0}, "on_each_pair's_order": {"agree": 0, "disagree": 0, "too_close_to_tell": 1}, "mean_difference": -0.035, "mean_absolute_difference_as_percent_of_the_mean_size": 9.2, "mean_absolute_difference_in_changes_between_members_as_percent_of_their_mean_size": null}, "RPBE against rev-vdW-DF2": {"on_each_member's_sign": {"agree": 1, "disagree": 0, "too_close_to_tell": 1}, "on_each_pair's_order": {"agree": 0, "disagree": 0, "too_close_to_tell": 1}, "mean_difference": -0.325, "mean_absolute_difference_as_percent_of_the_mean_size": 85.5, "mean_absolute_difference_in_changes_between_members_as_percent_of_their_mean_size": null}}}, {"quantity": "the barrier, as the rise from the reactants to the highest of them, the top and the products, in eV", "methods_and_checks": ["Plane-wave PAW DFT. rev-vdW-DF2 made the structures and vibrations, from starts that learned potentials proposed, and r²SCAN+rVV10, optB88-vdW and RPBE are single points on those structures. optB88-vdW is close kin to rev-vdW-DF2, so their agreement shows little, and RPBE has no dispersion, so it binds large fragments too weakly. A star marks what is adsorbed. Each fragment is alone in its cell on a clean face, where a film that grows is crowded and rough. Energies are electronic, with no zero-point energy unless they say so. Against 15 barriers of small molecules on Ru, Rh, Ir and NiAl, derived from measurements (three are those of functionals that match molecular beams, one of them RPBE), the mean absolute error was 0.41 eV (46% of the mean size) in rev-vdW-DF2, 0.50 (55%) in r²SCAN+rVV10, 0.35 (39%) in optB88-vdW and 0.16 (18%) in RPBE. On average rev-vdW-DF2 put the 7 from the gas 0.56 eV (77%) too low, the 5 splittings on the surface 0.29 eV (31%) too low and the 3 recombinations 0.28 eV (22%) too high. In rev-vdW-DF2, 29 differences between them of over 0.2 eV (0.87 on average) were 58% off, and 86% had the right sign. So rev-vdW-DF2 missed our pass mark (0.2 eV and 25%, with differences under 50% off and 85% right in sign). RPBE met it. Trends between faces are barely tested. No measured case had a halogen, a precursor or a large ligand, or was on Mo or a silicide. In all 26 whole reactions that were checked against tabulated enthalpies (of metal halides, carbonyls and RuO₄), all four methods put the way from the gaseous precursor to the film too far uphill, by a mean 1.6 to 1.9 eV a molecule (47% to 57% of the mean size). Their spread doesn't show this error, and how it's shared among the steps is unknown."], "members": [{"member": "Al₃Ti(110)", "note": "TiCl3* has a moment in r²SCAN+rVV10 that differs from rev-vdW-DF2's by over 2 μB, so that energy may include the slab's own magnetism.", "r²SCAN+rVV10": 0.6, "optB88-vdW": 0.68, "RPBE": 0.54}, {"member": "γ-TiAl(110)", "note": "TiCl3* has a moment, but r²SCAN+rVV10 would make the whole slab a magnet. So that method ran without spin, and its energy includes rev-vdW-DF2's change with spin, of -0.01 eV. TiCl3* has a moment in RPBE that differs from rev-vdW-DF2's by over 2 μB, so that energy may include the slab's own magnetism.", "r²SCAN+rVV10": 0.72, "optB88-vdW": 0.69, "RPBE": 0.61}]}]}